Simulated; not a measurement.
{"material": "amorphous Sb₂₉Ge₂₈Si₆S₃₇", "nominal_atomic_percent": {"Ge": 28.0, "S": 37.0, "Sb": 29.0, "Si": 6.0}, "how_its_cells_were_made": "A learned potential (a NEP) cooled 6 melts of about 100 atoms (starting temperature 1200 K) at 0.7 K/ps, under 0.3 GPa, and another, PET-MAD, annealed them. VASP, in r²SCAN+rVV10 without spin, then relaxed each glass's atoms and volume at 0 K. The melts were cooled under a load, which was chosen to bring six trial glasses near their measured densities. So fast a quench leaves more disorder than a real glass has, and the composition may really crystallise or unmix.", "cells": 6, "density": {"method": "The volume that VASP's r²SCAN+rVV10 gave after the learned potential's quench.", "known_error": "It was about 4% under the measured density in 32 chalcogenide glasses and films.", "g_per_cm3": 4.26}, "thermal_conductivity": {"method": "Calculated by the harmonic theory of Allen and Feldman, in r²SCAN+rVV10 without spin, by our plane-wave PAW DFT code. That relaxed each cell's atoms again at its volume, to 0.003 eV/Å, and found its force constants by perturbation theory, at 300 eV and Γ. They were interpolated to 4×4×4 wavevectors. The long-ranged forces of the Born charges are left out in every cell, and the levels there are smeared by 0.05 eV. A mode's diffusivity sums its couplings to the others by the heat flux, and we gave that sum's delta function a Gaussian's standard deviation of 0.49 to 0.53 meV, which is four spacings of the lower half of the modes. The modes have Bose–Einstein statistics, and the structure is frozen at every temperature. Anharmonicity, the long free paths of sound waves, any electrons' heat and a film's interfaces are left out.", "known_error": "It usually reads low, and it failed its check on changes. For about 35 chalcogenide glasses and films at room temperature, it gave a median of about 0.75 of the measured value, and 0.6 to 1.15 for eight in ten. Most bulk selenides read about 0.7, as did Ge₂Sb₂Te₅, the best-measured film, while one laboratory's films and two Te-rich glasses mostly read high. It followed the changes among bulk Ge–Ga–Se glasses, but among like tellurides it did worse than assuming none. Other temperatures are unchecked, and many such glasses soften or crystallise below 600 K.", "numerical_tests": "In tests on about ten chalcogenide cells, another k-point moved the value at 300 K by up to 4%, and the recommended 500 eV by about 1% at most. Leaving out the Born charges' forces lowered it by 2 to 6%. VASP's force constants, with our own sum, gave 7% more in one cell. Twice the atoms moved GeSe₂'s by −1 ± 3%.", "at_300_k_w_per_m_k": 0.17, "its_standard_error_over_the_cells": 0.003, "by_cell_at_300_k_w_per_m_k": {"1": 0.167, "2": 0.172, "3": 0.168, "4": 0.167, "5": 0.184, "6": 0.164}, "thermal_diffusivity_at_300_k_mm2_per_s": 0.121, "by_temperature_w_per_m_k": {"100 K": 0.15, "150 K": 0.161, "200 K": 0.166, "250 K": 0.169, "300 K": 0.17, "400 K": 0.172, "500 K": 0.172, "600 K": 0.173}, "notes_on_the_results": {"cautions": ["Cell 1: Its response to a field was very uneven, or off by over 10% by the program's estimate, so it was run again without the field.", "Cell 4: Its response to a field was very uneven, or off by over 10% by the program's estimate, so it was run again without the field."]}}, "minimum_thermal_conductivity": {"method": "Cahill and Pohl's formula, for comparison, with the speeds of sound from Voigt's averages of VASP's r²SCAN+rVV10 elastic constants. For those a learned potential proposed how the ions follow a strain.", "known_error": "It reads high. For about 35 chalcogenides, the value at 300 K was a median 1.3 times the measured one, and 1.1 to 2.1 for eight in ten. Such cells' Young's moduli average about 14% under the measured ones, so the speeds are probably a little low.", "longitudinal_and_transverse_speeds_km_per_s": [3.01, 1.69], "at_300_k_w_per_m_k": 0.39, "at_high_temperature_w_per_m_k": 0.4}, "thermodynamics": {"method": "Our harmonic sums over the same r²SCAN+rVV10 modes of our DFT code, at constant volume.", "known_error": "They weren't checked against measurements. They leave out anharmonicity, expansion, the glass transition and the configurational entropy.", "heat_capacity_j_per_g_k": {"100 K": 0.22, "150 K": 0.272, "200 K": 0.302, "250 K": 0.319, "300 K": 0.33, "400 K": 0.342, "500 K": 0.348, "600 K": 0.352}, "vibrational_entropy_at_300_k_j_per_k_and_mole_of_atoms": 35.7, "zero_point_energy_mev_per_atom": 34.4}, "vibrations": {"method": "Our sums over the same harmonic r²SCAN+rVV10 modes and Allen–Feldman diffusivities of our DFT code, with the cells pooled. A participation ratio is 1 where all atoms share a mode's energy equally.", "known_error": "They weren't checked against measurements. In four cells of various glasses, VASP's wavenumbers agreed within about 5 cm⁻¹ (root mean square). So small a cell describes the lowest band poorly, and overstates a localised mode's participation ratio.", "columns": ["per cent of the modes", "their mean diffusivity in mm²/s", "per cent of the conductivity at 300 K", "their mean participation ratio at Γ"], "by_wavenumber_per_cm": {"0 to 50": [10.5, 0.362, 34.2, 0.36], "50 to 100": [21.0, 0.203, 38.2, 0.42], "100 to 150": [17.0, 0.108, 16.1, 0.33], "150 to 200": [16.2, 0.048, 6.7, 0.22], "200 to 250": [9.0, 0.028, 2.1, 0.11], "250 to 300": [6.4, 0.024, 1.2, 0.09], "300 to 350": [7.5, 0.016, 0.9, 0.06], "350 to 400": [5.4, 0.012, 0.4, 0.07], "400 to 450": [1.4, 0.002, 0.0, 0.04], "450 to 500": [1.6, 0.005, 0.0, 0.04], "500 to 550": [2.7, 0.005, 0.1, 0.04], "550 to 600": [1.2, 0.002, 0.0, 0.03], "600 to 650": [0.1, 0.0, 0.0, 0.03]}}, "run_times": ["r²SCAN+rVV10 relaxation, perturbation theory with a field and Allen–Feldman sums in our DFT code, 2 runs (97 to 103 atoms): 619 to 778 s each on 16 vCPUs (AMD EPYC).", "r²SCAN+rVV10 relaxation, perturbation theory and Allen–Feldman sums in our DFT code, 6 runs (97 to 103 atoms): 562 to 730 s each on 16 vCPUs (AMD EPYC)."]}